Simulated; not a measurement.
{"formula": "Ba2YTaO6", "space_group": "I4/m", "property": "spin–orbit splittings at the band edges", "method": {"name": "r²SCAN with spin–orbit coupling", "program": "dft", "known_error": "In our tests on 11 semiconductors with no atom heavier than tellurium, r²SCAN's split-off energies were typically 5% under the measured ones (in Carrier and Wei, arXiv:cond-mat/0403409), while its gaps are usually too narrow, and its spin splittings have had only one test against measurement (Sakano et al., arXiv:1205.3005)."}, "notes": ["The bands, and so the gap, were made self-consistent with spin–orbit coupling, with no atom moved.", "The crystal has an inversion, which with time reversal keeps every level twofold, so no band's spins are split.", "The remaining notes are on the crystal's structure and ground state.", "In a wide-gap oxide of Ti, V, Nb, Ta, Mo or W, the gap in r²SCAN is typically 0 to 15% below the measured edge of absorption, by our tests."], "structure": {"cell": {"a": 5.965, "c": 8.48}, "sites": [["Ba", "4d", 0, 0.5, 0.25], ["Y", "2a", 0, 0, 0], ["Ta", "2b", 0, 0, 0.5], ["O", "4e", 0, 0, 0.2645], ["O", "8h", 0.2394, 0.29, 0]], "relaxed_in": "r²SCAN", "starting_structure": "a calculated one from the Materials Project"}, "values": {"r²SCAN_gap_without_the_coupling_eV": 4.09, "r²SCAN_gap_with_the_coupling_eV": 4.02, "valence_top_at": "Γ", "conduction_bottom_at": "Γ", "valence_spin_splitting_meV": 0, "valence_spin_splitting_coefficient_α_eV_Å": 0, "conduction_split_off_energy_eV": 0.24, "conduction_spin_splitting_meV": 0, "conduction_spin_splitting_coefficient_α_eV_Å": 0}, "measured": ["Measured on Ba2YTaO6 (Fm-3m): band gap 4.6 eV (powder, diffuse reflectance)."], "ground_state": {"method": "r²SCAN", "program": "dft", "energy_above_hull_meV_per_atom": 0, "magnetic_order": "none"}, "notes_on_the_results": {"notes": ["Without the coupling, the conduction edge at Γ has three levels within 58 meV. With it, the second pair of levels there lies 34 meV higher than the first, and the third 260 meV higher. That fits one threefold level which the crystal field has split, with a split-off energy of 238 meV, though the levels' orbitals weren't examined.", "Without the coupling, the valence edge isn't a threefold level that lies clear of the other bands, so it gets no split-off energy."]}, "run_times": {"this_property": ["r²SCAN+SOC single point with band energies (10 atoms, 4×4×4 k-mesh, with a search for the band edges over many further k-points): 7 s on 16 vCPUs (AMD EPYC)."]}}